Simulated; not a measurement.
{"formula": "NbPd2Au", "space_group": "Pm", "property": "plasma frequency and Fermi velocity", "method": {"name": "r²SCAN", "program": "The DFT code and BoltzTraP2 26.3.1", "known_error": "In our tests on 28 metals, its plasma frequencies missed the measured ones by 13% in the median and were mostly too high, most of all in the magnets Fe and FeSn, at 1.7 and 2.6 times the measured."}, "notes": ["BoltzTraP2 interpolated the bands from 440 irreducible k-points. The sums over the Fermi surface are at 300 K, without spin–orbit coupling. The plasma frequency is Drude's, unscreened. All electrons are taken to have one mean free path λ, which isn't calculated. Correlations that make electrons heavier are left out."], "values": {"plasma_frequency_eV": 3.97, "rms_fermi_velocity_1e5_m_per_s": 4.07, "resistivity_times_mean_free_path_1e-16_ohm_m2": 14.1, "lowest_plasma_frequency_eV": 2.68, "highest_plasma_frequency_eV": 5.73, "resistivity_times_mean_free_path_along_best_axis_1e-16_ohm_m2": 6.88, "resistivity_times_mean_free_path_along_worst_axis_1e-16_ohm_m2": 32.1}, "structure": {"cell": {"a": 4.902, "b": 4.706, "c": 5.527, "beta": 90.05}, "sites": [["Nb", "1a", 0, 0, 0], ["Nb", "1b", 0.3118, 0.5, 0.5141], ["Pd", "1a", 0.0085, 0, 0.511], ["Pd", "1a", 0.501, 0, 0.76], ["Pd", "1b", 0.8229, 0.5, 0.7569], ["Pd", "1b", 0.8266, 0.5, 0.259], ["Au", "1a", 0.5044, 0, 0.2668], ["Au", "1b", 0.3174, 0.5, 0.0091]], "relaxed_in": "r²SCAN", "starting_structure": "a calculated one from the Alexandria database"}, "ground_state": {"method": "r²SCAN", "program": "dft", "energy_above_hull_meV_per_atom": 25, "magnetic_order": "none"}, "notes_on_the_results": {"notes": ["The plasma frequency is 5.73 eV along c, 2.69 along b and 2.68 along a, with a root mean square of 3.97. On their own k-mesh, these sums have 0.58 states per eV and atom at the Fermi level.", "The resistivity times λ is 6.88 × 10⁻¹⁶ Ω m² along c, 27.8 along a and 32.1 along b, with a harmonic mean of 14.1."]}, "run_times": {"this_property": ["r²SCAN single point with band energies, 3 runs (8 atoms, 336 k-points): from 16 s (bands at 171 k-points) to 40 s (bands at 440 k-points) on 16 vCPUs (Intel Xeon), summing to 84 s.", "BoltzTraP2, band interpolation and Boltzmann transport, 2 runs (8 atoms, 5 bands): 5 s (171 irreducible k-points) and 6 s (440 irreducible k-points) on 4 vCPUs (AMD EPYC).", "Together these used 23 vCPU-minutes."]}}